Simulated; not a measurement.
{"formula": "Mn2Ni3Pt3", "space_group": "Pmmm", "property": "orbital make-up of the electronic states", "method": {"name": "r²SCAN, with Löwdin's projections of the states", "program": "our DFT code", "known_error": "In our tests on 61 crystals, our DFT code and VASP agreed within 0.05 eV on a centre and 1 point on a share nine times in ten, but another choice of orbitals often changes a share by 10 to 60% of itself, and typically moves a centre by 0.1 eV, or by 0.3 for an early metal's d and 0.7 for a metal's p."}, "notes": ["Our DFT code projects the states on free atoms' orbitals, made orthogonal by Löwdin's method, and our own script averages over energy, so counts and shares are approximate.", "A shell's centre is the mean energy of the middle 80% of its filled states, over all its element's atoms, and its marks are the means around their 10% and 90% points. Its count includes its share of the bonds, so a formally empty shell has one too.", "Energies are from the Fermi level, and states are counted down to −12 eV. A shell may have gaps between its marks, so its centre is a mean and needn't be a level. Weight in a distant band can pull a mark far out, and the centre too.", "Densities of states are of both spins, and are converged to about 5%, except beside narrow peaks and in dips. Those at the Fermi level are averaged over about 0.1 eV, so beside a steep edge they take in its tail.", "The rest of the states lies in shells that aren't named, such as most elements' outer s, or in no orbital, as between the atoms. Most metals' empty p shells aren't projected on, so their neighbours' counts and shares take in part of that weight.", "These states are calculated without spin–orbit coupling, which would split Pt 5d.", "The remaining notes are on the crystal's structure and ground state.", "r²SCAN can give a metal moments that are too large, or that the real one lacks, and can choose the wrong order."], "values": {"filled_shells": {"Mn 3d": {"electrons_per_atom": 5.6, "centre_eV": -2.63, "lower_mark_eV": -5.0, "upper_mark_eV": -0.7}, "Ni 3d": {"electrons_per_atom": 8.8, "centre_eV": -1.91, "lower_mark_eV": -4.0, "upper_mark_eV": -0.7}, "Pt 5d": {"electrons_per_atom": 9.1, "centre_eV": -3.56, "lower_mark_eV": -5.6, "upper_mark_eV": -0.9}}, "states_at_the_fermi_level_per_eV_per_atom": 0.52, "mean_states_per_eV_per_atom_in_ranges_from_the_fermi_level": {"−1.5 to 0 eV": 1.66, "−0.3 to 0 eV": 0.69, "0 to 0.3 eV": 0.46, "0 to 1.5 eV": 0.35}, "shares_at_the_fermi_level_percent": {"Ni 3d": 40, "Pt 5d": 28, "Mn 3d": 14, "the rest": 18}, "states_at_the_fermi_level_per_eV_per_atom_of_its_element": {"Mn 3d": 0.29, "Ni 3d": 0.56, "Pt 5d": 0.38}}, "structure": {"cell": {"a": 3.694, "b": 3.794, "c": 7.537}, "sites": [["Mn", "2q", 0, 0, 0.2406], ["Ni", "1b", 0.5, 0, 0], ["Ni", "1e", 0, 0.5, 0], ["Ni", "1g", 0, 0.5, 0.5], ["Pt", "1d", 0.5, 0, 0.5], ["Pt", "2t", 0.5, 0.5, 0.24]], "relaxed_in": "r²SCAN", "starting_structure": "a calculated one from the Alexandria database"}, "ground_state": {"method": "r²SCAN", "program": "our DFT code", "energy_above_hull_meV_per_atom": 20, "magnetic_order": "ferromagnetic"}, "notes_on_the_results": {"notes": ["Within 1.5 eV of the Fermi level the density of states, per eV and atom and averaged over about 0.1 eV, is highest (2.37) at −0.90 eV. Within 1.5 eV of the Fermi level it is lowest (0.16) at +1.20 eV."]}, "run_times": {"this_property": ["Our DFT code, r²SCAN single point with density of states (8 atoms, 450 k-points, 2,754-point k-mesh for the density of states, spin-polarised): 69 s on 16 vCPUs (AMD EPYC)."]}}